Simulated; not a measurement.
{"formula": "Au7In3", "space_group": "P-3c1", "property": "optical response and colour of a metal", "method": {"name": "r²SCAN", "program": "dft", "known_error": "In our tests on 21 metals, its reflectance near 633 nm missed the measured one by 4 percentage points in the median, but by 19 to 28 in copper, TiN and AuAl₂, and in an earlier test by 38 in VN."}, "notes": ["The spectrum is that of independent particles, without local fields or spin–orbit coupling. The free electrons' damping isn't calculated, but taken as 0.1 eV. The transitions between bands are smeared by 0.1 eV, and their lifetimes, which would smooth peaks and dips, are left out.", "A reflectance is a flat surface's at normal incidence, and the colour is that of its mirror reflection in daylight. They and ε are means over polarisations. The film is free-standing and has that mean ε, and the sunlight is AM1.5G. The sphere is far smaller than the wavelength, and a value for a range is a mean over photon energy.", "r²SCAN puts the filled d bands of Au too high, so any transitions from them begin too low, in a true metal by some tenths of an eV.", "The lowest plasmon is taken as the first energy at which ε₁ rises through zero with an ε₂ under 2, or under 5 if that zero is sharp."], "structure": {"cell": {"a": 12.476, "c": 8.543}, "sites": [["Au", "2b", 0, 0, 0], ["Au", "4d", "1/3", "2/3", 0.1708], ["Au", "12g", 0.0074, 0.2259, 0.0802], ["Au", "12g", 0.1016, 0.4338, 0.6325], ["Au", "12g", 0.1272, 0.4564, 0.2956], ["In", "6f", 0.8204, 0, 0.25], ["In", "12g", 0.1469, 0.4831, 0.9636]], "relaxed_in": "r²SCAN", "starting_structure": "a measured one from the Crystallography Open Database"}, "values": {"unscreened_plasma_energy_of_free_electrons_eV": 4.72, "least_unscreened_plasma_energy_over_polarisations_eV": 4.18, "polarisation_of_plasmon_and_onset": "along c", "lowest_plasmon_eV": null, "interband_onset_eV": null, "reflectance_percent": {"450 nm": 72, "550 nm": 73, "633 nm": 73, "650 nm": 73}, "permittivity_at_633_nm": {"ε1": -18, "ε2": 25}, "interband_ε2": {"0.5 eV": 93, "0.75 eV": 51, "1 eV": 50, "1.25 eV": 42, "1.5 eV": 34, "2 eV": 23, "3 eV": 7.7, "5 eV": 4.4}, "plasmonic_quality_−ε1/ε2_at_633_nm": 0.74, "colour_CIELAB": {"L*": 88, "a*": -1, "b*": 1, "C*": 1}, "sunlight_absorbed_by_an_opaque_piece_percent": 26, "daylight_through_a_10_nm_film_percent": 19, "width_of_hyperbolic_range_eV": 0.0, "absorption_of_a_small_sphere_in_water_um2_per_um3": {"400 to 700 nm": 14, "700 to 1350 nm": 3.2}, "mean_interband_ε2_from_800_to_2500_nm": 49}, "ground_state": {"method": "r²SCAN", "program": "dft", "energy_above_hull_meV_per_atom": 0, "magnetic_order": "none"}, "notes_on_the_results": {"notes": ["The free electrons' plasma energy is 4.72 eV (4.2 across c and 5.7 along c). The plasmon is given for light polarised along c, where the crystal conducts best. That polarisation's ε₁ first rises through zero at 10.53 eV, but with an ε₂ of 2.0 that is too damped to count as a plasmon. With such a loss a zero counts only if its width is under a fifth of its energy, and this one's width is more than that energy. That polarisation has no plasmon up to 21 eV.", "For light polarised along c, the ε₂ of the transitions between bands is already over 1 at 0.3 eV, the lowest energy that is looked at, so no onset is given.", "The absorption of a small sphere of it in water has no strong, clear peak between 0.5 and 5 eV, but rises to 89 μm² per μm³ by 5 eV. The sphere's plasmon needs ε₁ near −3.5 and a small ε₂.", "The remaining notes are on the crystal's structure and ground state.", "The crystal's relaxation began in space group P-3 with 60 atoms in the primitive cell, and ended within 0.03 Å of the higher symmetry of space group P-3c1."]}, "run_times": {"this_property": ["r²SCAN single point with independent-particle optics (60 atoms, 48 k-points, 850 bands, k·p interpolation between the k-points): 8.8 min on 16 vCPUs (Intel Xeon)."]}}